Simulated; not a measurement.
{"formula": "Ag2Cr2RhS6", "space_group": "C2/m", "property": "phonon spectrum", "method": {"name": "harmonic phonons by finite displacements in r²SCAN", "program": "The DFT code for the forces and phonopy 4.13 for the interpolation, with our own scripts for the force constants and sums", "known_error": "In our tests on crystals that r²SCAN makes magnetic metals, the highest optical frequency at Γ, without any longitudinal shift, was typically 4% from the measured one and at worst 19% (12 crystals), but it gave a stable ferromagnet (hcp Co) a large imaginary mode in two programs."}, "notes": ["The force constants are from frozen waves at 6 distinct wavevectors, on a superlattice that is at least 11 Å across. The softest waves were calculated again with more k-points.", "The electrons are smeared by 0.15 eV, which weakens any anomaly that comes from the Fermi surface.", "The sums over the modes are given whether or not the crystal survives to each temperature, and leave out anharmonicity, thermal expansion, the electrons' part and the spins' part.", "The k-points can move a metal's low modes far: in our tests a denser mesh raised one by half in one metal, and made a large imaginary one real in another.", "An instability that the Fermi surface causes between the calculated wavevectors could be missed, as could a weak one to a uniform strain.", "The Debye temperature is that of a Debye spectrum with the same mean frequency, and can lie far from the usual one, which rests on the sound waves.", "Wavevectors q are in the reciprocal axes of the conventional cell. After ≡ comes the shortest equivalent one.", "The remaining notes are on the crystal's structure and ground state.", "r²SCAN can give a metal moments that are too large, or that the real one lacks, and can choose the wrong order."], "caution": "Some of these results are doubtful; see the notes after them.", "values": {"has_imaginary_modes": null, "highest_frequency_cm-1": 396, "optical_frequencies_at_gamma_cm-1": [32, 45, 52, 57, 120, 141, 150, 159, 181, 199, 201, 210, 248, 252, 259, 262, 267, 285, 294, 299, 311, 317, 322, 330, 333, 345, 350, 372, 381, 389], "frequencies_at_zone_boundary_cm-1": {"q = (0, 0, 1/2)": [11, 15, 36, 40, 46, 46, 107, 117, 132, 149, 160, 173, 190, 202, 203, 249, 253, 260, 262, 264, 286, 295, 301, 308, 320, 321, 326, 328, 349, 354, 366, 380, 396], "q = (1, 0, 0) ≡ (0, 1, 0)": [26, 40, 44, 47, 65, 75, 102, 123, 124, 131, 163, 168, 173, 187, 221, 240, 252, 262, 270, 274, 284, 286, 302, 311, 316, 325, 326, 342, 354, 365, 373, 374, 386], "q = (1/2, 1/2, 1/2)": [33, 34, 46, 46, 88, 95, 104, 114, 117, 132, 135, 144, 179, 199, 230, 243, 252, 258, 264, 273, 289, 291, 309, 310, 318, 325, 326, 330, 347, 358, 362, 385, 388], "q = (1, 0, 1/2) ≡ (0, 1, 1/2)": [34, 44, 44, 47, 99, 112, 116, 118, 119, 131, 147, 152, 177, 179, 211, 241, 252, 262, 274, 274, 282, 284, 305, 314, 317, 321, 321, 336, 354, 362, 370, 380, 390], "q = (1/2, 1/2, 0)": [34, 39, 43, 48, 75, 86, 104, 116, 117, 141, 146, 164, 180, 180, 218, 241, 257, 258, 263, 275, 290, 291, 305, 310, 315, 323, 330, 334, 345, 364, 370, 378, 385]}, "dispersion_cm-1": {"(ζ, 0, 0)": {"ζ = 0": [0, 0, 0, 32, 45, 52, 57, 120, 141, 150, 159, 181, 199, 201, 210, 248, 252, 259, 262, 267, 285, 294, 299, 311, 317, 322, 330, 333, 345, 350, 372, 381, 389], "ζ = 1/2*": [34, 38, 46, 47, 73, 95, 108, 109, 119, 133, 145, 172, 174, 200, 203, 239, 250, 260, 268, 274, 287, 298, 300, 311, 315, 322, 325, 340, 346, 362, 372, 377, 386], "ζ = 1": [26, 40, 44, 47, 65, 75, 102, 123, 124, 131, 163, 168, 173, 187, 221, 240, 252, 262, 270, 274, 284, 286, 302, 311, 316, 325, 326, 342, 354, 365, 373, 374, 386]}, "(0, ζ, 0)": {"ζ = 0": [0, 0, 0, 32, 45, 52, 57, 120, 141, 150, 159, 181, 199, 201, 210, 248, 252, 259, 262, 267, 285, 294, 299, 311, 317, 322, 330, 333, 345, 350, 372, 381, 389], "ζ = 1/2*": [16, 28, 37, 42, 46, 66, 96, 106, 130, 151, 158, 168, 186, 199, 213, 244, 259, 263, 263, 269, 282, 293, 305, 310, 313, 326, 327, 331, 353, 355, 375, 379, 386], "ζ = 1": [26, 40, 44, 47, 65, 75, 102, 123, 124, 131, 163, 168, 173, 187, 221, 240, 252, 262, 270, 274, 284, 286, 302, 311, 316, 325, 326, 342, 354, 365, 373, 374, 386]}, "(0, 0, ζ)": {"ζ = 0": [0, 0, 0, 32, 45, 52, 57, 120, 141, 150, 159, 181, 199, 201, 210, 248, 252, 259, 262, 267, 285, 294, 299, 311, 317, 322, 330, 333, 345, 350, 372, 381, 389], "ζ = 1/4*": [8, 9, 34, 42, 49, 53, 67, 118, 140, 150, 160, 185, 186, 203, 207, 248, 252, 261, 261, 266, 286, 295, 300, 309, 318, 322, 328, 331, 349, 349, 369, 380, 393], "ζ = 1/2": [11, 15, 36, 40, 46, 46, 107, 117, 132, 149, 160, 173, 190, 202, 203, 249, 253, 260, 262, 264, 286, 295, 301, 308, 320, 321, 326, 328, 349, 354, 366, 380, 396]}}, "density_of_states": {"bin_width_cm-1": 20, "percent_of_modes": [0, 6, 7, 2, 3, 5, 5, 5, 5, 3, 4, 1, 7, 8, 6, 10, 8, 5, 6, 4]}, "mean_frequency_cm-1": 222, "mean_frequency_by_element_cm-1": {"Ag": 82, "Cr": 214, "Rh": 184, "S": 277}, "debye_temperature_of_the_mean_frequency_K": 425, "widest_gap_cm-1": 7, "branch_groups": [{"branches": 15, "range_cm-1": [0, 230], "kinetic_energy_percent": {"Ag": 38, "Cr": 25, "S": 24, "Rh": 13}}, {"branches": 18, "range_cm-1": [237, 396], "kinetic_energy_percent": {"S": 80, "Cr": 13}}], "zero_point_energy_meV_per_atom": 41.2, "vibrational_free_energy_meV_per_atom": {"50 K": 40, "100 K": 37, "200 K": 20, "298 K": -6, "600 K": -128, "1000 K": -348}, "vibrational_entropy_J_per_K_mol_atoms": {"50 K": 4.2, "100 K": 10.2, "200 K": 21.4, "298 K": 29.8, "600 K": 46.2, "1000 K": 58.8}, "isochoric_heat_capacity_J_per_K_mol_atoms": {"50 K": 5.8, "100 K": 12.2, "200 K": 19.7, "298 K": 22.3, "600 K": 24.2, "1000 K": 24.7}, "isochoric_specific_heat_at_298_K_J_per_g_K": 0.398, "mean_on_site_force_constant_N_per_m": {"Ag": 81, "Cr": 165, "Rh": 257, "S": 159}, "rms_displacement_along_one_axis_at_298_K_Å": null, "rms_displacement_along_one_axis_at_0_K_Å": null, "rms_displacement_by_axis_at_298_K_Å": null}, "structure": {"cell": {"a": 6.046, "b": 10.164, "c": 7.361, "beta": 101.45}, "sites": [["Ag", "4g", 0, 0.1587, 0], ["Cr", "4h", 0, 0.3487, 0.5], ["Rh", "2c", 0, 0, 0.5], ["S", "4i", 0.368, 0, 0.6929], ["S", "8j", 0.1239, 0.1685, 0.3249]], "relaxed_in": "r²SCAN", "starting_structure": "a calculated one from the Alexandria database"}, "ground_state": {"method": "r²SCAN", "program": "dft", "energy_above_hull_meV_per_atom": 68, "magnetic_order": "ferromagnetic", "kind_of_order_is_decided_in_this_method": false}, "notes_on_the_results": {"notes": ["No mode is imaginary at the wavevectors that were calculated. Between them the interpolation dips to 7i cm⁻¹ in a few modes, which is probably its own error. Calculated directly at q = (0, 1/4, 0), where it gave 7i, the lowest mode is 8 cm⁻¹.", "The mode of 11 cm⁻¹ at q = (0, 0, 1/2) is within the calculation's noise of zero, and so might be imaginary.", "The zone's boundary is listed only where a wave doubles the cell. The softest mode there has 47% of its kinetic energy on S, 27% on Cr and 26% on Rh, and moves the atoms mostly along a.", "The displacements are unsettled and may be far off, and the sums at 50 to 200 K are less sure than the rest, since they rest on the longest waves, which the interpolation makes too soft.", "It's calculated as a metal, without LO–TO splitting, so if the real crystal has a gap, the top of each band of modes may be too low.", "The forces are those of its calculated ferromagnetic order at 0 K.", "The dispersion's lines are in the reciprocal axes of the conventional cell, and run from Γ up to the wave that doubles the primitive cell. A point with * is interpolated, which is least sure for the lowest branches, and can make a real mode imaginary. Here the interpolation may well make the lowest modes too soft.", "The remaining notes are on the crystal's structure and ground state.", "The magnetic order is undecided, since the lowest states are too close to rank with confidence.", "The ground state's bands, in r²SCAN, touch or overlap only slightly, and that functional can close a real gap."]}, "run_times": {"this_property": ["r²SCAN single point, 112 runs (spin-polarised): from 24 s (11 atoms, 360 k-points) to 13 min (88 atoms, 40 k-points) on 16 vCPUs, summing to 5.2 h.", "phonopy, phonon spectrum and thermal properties from given force constants (11 atoms): 2 s on 4 vCPUs (AMD EPYC).", "phonopy, phonon density of states from given force constants (11 atoms): 1 s on 4 vCPUs (AMD EPYC).", "phonopy, phonon dispersion from given force constants (11 atoms): 2 s on 4 vCPUs (AMD EPYC).", "Together these used 84 vCPU-hours."]}}